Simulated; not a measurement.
{"formula": "FeS2", "space_group": "Pa-3", "property": "the electronic and static permittivities, Born charges and optical vibrations at Γ", "method": {"name": "the dielectric response, starting from the crystal as relaxed in r²SCAN+D4", "program": "our DFT code", "run_in": "r²SCAN+D4", "as_run": ["Our DFT code calculated the response to a field by perturbation theory in r²SCAN, and the vibrations at Γ from displacements in r²SCAN+D4, for the relaxed crystal."], "by_quantity": ["birefringence: r²SCAN, of the electrons alone, at long wavelengths; in size", "electronic permittivity: r²SCAN", "refractive index: r²SCAN, of the electrons alone, at long wavelengths"], "in_general": "Perturbation theory gives the electronic permittivity and, except in most magnets, the Born charges. Where it can't take the ground state's functional, another stands in. Harmonic vibrations give the ions' part. Against measurements, r²SCAN's electronic permittivity was typically 5% off (HSE06's 2%), at worst 31% high or 66% low, and the top frequency 3%. Across 120 crystals, r²SCAN's static permittivity was typically 4% off below 20, and 21% above. Our DFT code gives the electrons' response and force constants. A repeat uses VASP. Our own scripts take slopes where runs give only forces or Berry phases, impose symmetry and sum rules, find the modes, and apply Gonze and Lee's formulas.", "caveats": ["In our tests r²SCAN's ε∞ was 7% above measurement in GaAs, but 29% in Cu₂O, whose band edge has d states."]}, "notes": ["Our DFT code calculated the response to a field by perturbation theory in r²SCAN, and the vibrations at Γ from displacements in r²SCAN+D4, for the relaxed crystal."], "caution": "Some of these results are doubtful; see the notes after them.", "structure": {"cell": {"a": 5.383}, "sites": [["Fe", "4a", 0, 0, 0], ["S", "8c", 0.3848, 0.3848, 0.3848]], "relaxed_in": "r²SCAN+D4", "starting_structure": "a measured one from the Crystallography Open Database"}, "values": {"electronic_permittivity": "15.12 (in r²SCAN)", "static_permittivity": 18.6, "refractive_index": "3.888 (in r²SCAN)", "birefringence": "0 (in r²SCAN)", "lowest_optical_vibration_at_Γ_in_cm⁻¹": 222, "highest_vibration_at_Γ_without_the_longitudinal_shift_in_cm⁻¹": 455, "highest_vibration_at_Γ_with_the_longitudinal_shift_in_cm⁻¹": 455}, "notes_on_the_results": {"notes": ["Electronic permittivity ε∞, with the ions held: 15.12. Well below the gap and above the vibrations, the mean gives a refractive index of 3.888. In r²SCAN, whose gaps are usually too narrow, the least direct gap is only 0.97 eV, so the index and the figures that follow from it may be too large. In our tests r²SCAN's ε∞ was 7% above measurement in GaAs, but 29% in Cu₂O, whose band edge has d states.", "Born charges in e, as means over directions: Fe −3.58 (principal values −4.05, −3.35 and −3.35), S +1.79 (principal values +1.67, +1.67 and +2.03).", "Static permittivity, with the ions free and the cell held: 18.6. Of the 3.45 that the ions add to the mean, 2.91 comes from the vibration at 408 cm⁻¹ (kinetic energy 54% Fe and 46% S). The lowest vibration that adds 0.1 or more is at 295 cm⁻¹ (82% Fe and 18% S), and adds 0.13. The polar vibrations' mean frequency, weighted by what each adds and taken over inverse squares, is 397 cm⁻¹.", "Optical vibrations at Γ, without the longitudinal shift, in cm⁻¹: 222, 224* (×3), 250 (×2), 295* (×3), 347, 352 (×2), 359* (×3), 361 (×3), 377 (×2), 382* (×3), 390 (×3), 401, 408* (×3), 455 (×3). Those marked * are infrared-active. The lowest one's kinetic energy is 70% Fe and 30% S, and the highest one's 100% S. With the field that a long polar wave brings, the polar vibrations reach 448 cm⁻¹ at most, so the highest frequency is still the 455 of one that isn't polar."], "on_the_method": {"caveats": ["In r²SCAN, whose gaps are usually too narrow, the least direct gap is only 0.97 eV, so the index and the figures that follow from it may be too large."]}}, "run_times": {"this_calculation": ["Our DFT code, r²SCAN+D4 finite-difference Γ-point phonons with their ground state (12 atoms, 128 k-points): 46 s on 16 vCPUs (Intel Xeon).", "Our DFT code, r²SCAN DFPT permittivity and Born charges with their ground state (12 atoms, 128 k-points, 128-point k-mesh for the field's response in a reduced basis, 768-point k-mesh for the sum of the electric susceptibility): 1.8 min on 16 vCPUs (Intel Xeon).", "Together these used 41 vCPU-minutes."]}}